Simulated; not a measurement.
{"formula": "GaSnGe2", "space_group": "I-42d", "property": "orbital make-up of the electronic states", "method": {"name": "r²SCAN, with Löwdin's projections of the states", "program": "our DFT code", "known_error": "In our tests on 61 crystals, our DFT code and VASP agreed within 0.05 eV on a centre and 1 point on a share nine times in ten, but another choice of orbitals often changes a share by 10 to 60% of itself, and typically moves a centre by 0.1 eV, or by 0.3 for an early metal's d and 0.7 for a metal's p."}, "notes": ["Our DFT code projects the states on free atoms' orbitals, made orthogonal by Löwdin's method, and our own script averages over energy, so counts and shares are approximate.", "A shell's centre is the mean energy of the middle 80% of its filled states, over all its element's atoms, and its marks are the means around their 10% and 90% points. Its count includes its share of the bonds, so a formally empty shell has one too.", "Energies are from the Fermi level, and states are counted down to −17 eV. A shell may have gaps between its marks, so its centre is a mean and needn't be a level. Weight in a distant band can pull a mark far out, and the centre too.", "Densities of states are of both spins, and are converged to about 5%, except beside narrow peaks and in dips. Those at the Fermi level are averaged over about 0.1 eV, so beside a steep edge they take in its tail.", "The rest of the states lies in shells that aren't named, such as most elements' outer s, or in no orbital, as between the atoms.", "These states are calculated without spin–orbit coupling, which would split Sn 5p.", "The remaining notes are on the crystal's structure and ground state.", "r²SCAN puts grey tin, the reference for Sn, about 0.1 eV per atom too far below white tin, the metal (against the real difference in Mehl et al., arXiv:2010.07168). So a metal's formation energy can be about 0.1 eV too high for each Sn atom, as our fit to measured intermetallics also finds, with a wide scatter. That changes its energy above the hull only where elemental Sn is a competing phase."], "structure": {"cell": {"a": 5.91, "c": 11.824}, "sites": [["Ga", "4a", 0, 0, 0], ["Sn", "4b", 0, 0, 0.5], ["Ge", "8d", 0.2239, 0.25, 0.125]], "relaxed_in": "r²SCAN", "starting_structure": "a calculated one from the Alexandria database"}, "values": {"filled_shells": {"Ga 4s": {"electrons_per_atom": 1.1, "centre_eV": -6.4, "lower_mark_eV": -10.0, "upper_mark_eV": -2.7}, "Ga 4p": {"electrons_per_atom": 2.0, "centre_eV": -3.29, "lower_mark_eV": -9.2, "upper_mark_eV": -0.5}, "Sn 5s": {"electrons_per_atom": 1.3, "centre_eV": -7.13, "lower_mark_eV": -10.2, "upper_mark_eV": -3.5}, "Sn 5p": {"electrons_per_atom": 2.4, "centre_eV": -2.74, "lower_mark_eV": -8.5, "upper_mark_eV": -0.5}, "Ge 4s": {"electrons_per_atom": 1.3, "centre_eV": -8.21, "lower_mark_eV": -10.3, "upper_mark_eV": -3.8}, "Ge 4p": {"electrons_per_atom": 2.7, "centre_eV": -2.44, "lower_mark_eV": -6.6, "upper_mark_eV": -0.4}}, "states_at_the_fermi_level_per_eV_per_atom": 0.48, "mean_states_per_eV_per_atom_in_ranges_from_the_fermi_level": {"−1.5 to 0 eV": 0.62, "−0.3 to 0 eV": 0.52, "0 to 0.3 eV": 0.39, "0 to 1.5 eV": 0.17}, "shares_at_the_fermi_level_percent": {"Ge 4p": 59, "Ga 4p": 19, "Sn 5p": 19, "Ge 4s": 1, "Sn 5s": 1, "Ga 4s": 1, "the rest": 1}, "states_at_the_fermi_level_per_eV_per_atom_of_its_element": {"Ga 4s": 0.013, "Ga 4p": 0.36, "Sn 5s": 0.013, "Sn 5p": 0.36, "Ge 4s": 0.012, "Ge 4p": 0.56}}, "ground_state": {"method": "r²SCAN", "program": "our DFT code", "energy_above_hull_meV_per_atom": 91, "magnetic_order": "none"}, "notes_on_the_results": {"notes": ["Within 1.5 eV of the Fermi level the density of states, per eV and atom and averaged over about 0.1 eV, is highest (0.71) at the lower end of that range. Within 1.5 eV of the Fermi level it is lowest (0.000) at the upper end of that range."]}, "run_times": {"this_property": ["Our DFT code, r²SCAN single point with density of states (8 atoms, 7×7×7 k-mesh, 13×13×13 k-mesh for the density of states): 30 s on 16 vCPUs (AMD EPYC)."]}}